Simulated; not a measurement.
{"formula": "Ba4Cu3Ge20", "space_group": "Pm-3n", "property": "relaxed structure and ground state", "method": {"name": "rVV10", "program": "VASP 6.6.1", "in_general": "The crystal is relaxed with density functional theory in VASP, a plane-wave PAW code, using rVV10, a nonlocal van der Waals functional, with spin. DFT starts from a learned potential's guess (PET-MAD or PET-OMat) where that lies near the starting structure, and from the starting structure too where the guess goes far. A few collinear magnetic orders are tried wherever a moment survives, and the relaxation keeps the starting symmetry unless such an order lowers it. All this is at 0 K, for perfectly ordered crystals, without zero-point energy, spin–orbit coupling or a Hubbard U. VASP gives the energies, forces and stresses, and our own optimiser moves the atoms and the cell, with the stress corrected for the finite cutoff."}, "values": {"volume_Å3_per_atom": 23.99, "density_g_per_cm3": 5.62, "formation_energy_eV_per_atom": -0.291, "band_gap_eV": 0.0, "magnetic_order": "none"}, "structure": {"cell": {"a": 10.901}, "sites": [["Ba", "2a", 0, 0, 0], ["Ba", "6c", 0.25, 0, 0.5], ["Cu", "6d", 0.25, 0.5, 0], ["Ge", "16i", 0.183, 0.183, 0.183], ["Ge", "24k", 0, 0.1194, 0.3179]], "relaxed_in": "rVV10", "starting_structure": "a measured one from the Crystallography Open Database", "before_relaxation": {"space_group": "Pm-3n", "cell": {"a": 10.676}, "sites": [["Ba", "2a", 0, 0, 0], ["Ba", "6c", 0.25, 0, 0.5], ["Cu", "6d", 0.25, 0.5, 0], ["Ge", "16i", 0.1832, 0.1832, 0.1832], ["Ge", "24k", 0, 0.1194, 0.3148]]}}, "measured": ["Measured at an unlisted temperature: a = 10.676 Å (Johnsen et al., Chemistry of Materials 18, 4633, 2006; COD 4002394). The relaxed volume is 6.5% larger. In the measured cell, the relaxed fractional coordinates put every atom within 0.04 Å of its measured place."], "notes_on_the_results": {"notes": ["Relaxed Ba₄Cu₃Ge₂₀: space group Pm-3n, 54 atoms in the primitive cell, 23.99 Å³ per atom, 5.62 g/cm³", "Neighbours: Ba1 has 20 Ge (8 at 3.45 and 12 at 3.70 Å). Ba2 has 20 Ge (8 at 3.61, 8 at 4.06 and 4 at 4.21 Å) and 4 Cu at 3.85 Å. Cu has 4 Ge at 2.44 Å and 4 Ba at 3.85 Å. Ge1 has 4 Ge (1 at 2.53 and 3 at 2.57 Å), 4 Ba (1 at 3.45 and 3 at 4.06 Å) and 3 Cu at 4.06 Å [6 more Ge at 3.99 to 4.07 Å]. Ge2 has 1 Cu at 2.44 Å, 3 Ge (2 at 2.57 and 1 at 2.60 Å) and 4 Ba (2 at 3.61, 1 at 3.70 and 1 at 4.21 Å) [7 more Ge at 3.97 to 4.12 Å].", "Formation energy: −0.291 eV per atom, from bcc Ba (space group Im-3m), fcc Cu (space group Fm-3m) and Ge (space group Fd-3m).", "Magnetism: no moments survive from a start with parallel spins.", "Band gap (rVV10): none, so it is a metal. The density of states at the Fermi level, averaged over about 0.1 eV, is 0.31 per eV per atom."]}, "run_times": {"this_calculation": ["The learned potential PET-MAD, first guess at the structure, which DFT may not use (54 atoms): 14 s on 4 vCPUs (AMD EPYC).", "VASP, rVV10 single point, 2 runs (54 atoms): 4.9 min (4 k-points, spin-polarised, light settings) and 21 min (54 k-points) on 32 vCPUs (AMD EPYC).", "The learned potential PET-OMat, finite-difference Hessian to precondition DFT's relaxation, 2 runs (54 atoms): 9 to 11 s each on 4 vCPUs (AMD EPYC).", "VASP, rVV10 relaxation, 2 runs (54 atoms): 71 min (3×3×3 k-mesh, 11 steps) and 2.0 h (54 k-points, 3 steps) on 32 vCPUs (AMD EPYC).", "VASP, rVV10 single point with band energies (54 atoms, 54 k-points, bands at 26 k-points): 73 min on 32 vCPUs (Intel Xeon).", "Together these used 155 vCPU-hours."]}}